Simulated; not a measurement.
{"step": "Ru(C6H6)(tmm)* → Ru(CH2C(CH)CH2)(C6H6)* + H*", "covered_by": "O*, 16 in the cell, or 10.1 a nm²", "abbreviations": {"tmm": "trimethylenemethane, C4H6", "C6H6": "benzene, C6H6"}, "face": "Ru(0001)", "about": "Part of a network of reactions for the thermal atomic layer deposition of Ru on itself. The slab was cut from the crystal at rev-vdW-DF2's lattice (a = 2.711, c = 4.276 Å), and is 6.4 Å thick, with its lowest 50% of atoms held. In rev-vdW-DF2's tests of this slab with Cl, CO and an adatom, a finer k-mesh than the energies' moved an energy of adsorption by up to 0.01 eV (0.5%), a wider cell (where the site was the same) by 0.01 eV (0.6%), and more held layers by 0.07 eV (3.3%), where the percentages are of those energies' mean size.", "method": "Plane-wave PAW DFT in our DFT code. rev-vdW-DF2 made the structures and vibrations, from starts that learned potentials proposed, and r²SCAN+rVV10, optB88-vdW and RPBE are single points on those structures. optB88-vdW is close kin to rev-vdW-DF2, so their agreement shows little. RPBE has no dispersion, so it binds large fragments too weakly, to the slab and to each other. A star marks what is adsorbed. Energies are electronic, with no zero-point energy unless they say so. PET-MAD ran with D3 dispersion. The slab is Ru100, with its lowest 50 atoms held, in a cell of 1.59 nm² by 27.5 Å, with a dipole correction. Its k-mesh is 2×2 shifted for structures and 3×3 shifted for energies, which are extrapolated from a Gaussian smearing of 0.2 eV. Each energy had a search for lower electronic states. rev-vdW-DF2's also tested for a magnet, and the other methods have spin only where it found one. In a bond or a structure the slab's atoms are marked (s) and the layer's (l), and z is from the slab's highest atom under the layer alone. Atoms count as bonded within 1.22 times the sum of their covalent radii plus 0.1 Å, and hollows of different stacking aren't told apart. Wavenumbers are with the slab held still, so by the reduced mass the stretch of a bond to one of its atoms is too low, by up to about half where that atom is much the lighter. The layer is held still too, so the stretch of a heavy atom's bond to one of its light atoms can be several times too low. The layer's copies are spectators, and whatever the equation names is added to them. Every structure has that same count, which stay whole on the slab but are arranged anew, and its energy is taken against the layer alone, as its own search arranged it, which needn't be the lowest way. What is added can squeeze the spectators into the rest of a small cell, which can cost more than on a wide face at this coverage. Only a metal atom that is added, bare or in a complex, may bond to spectators, and not if one of its ligands is their like. Any other bond to one counts as another species, and so as another step. Whether such a layer would form, or last at a process's temperature, isn't tested here. Each reactant and product is at its lowest found, in a cell of its own with the whole layer. But Ru(C6H6)(tmm)* was sought by landing the free molecule, so a lower form may lie behind a barrier. A path may pass through such a form, and the values still count from the given one.", "the_layer_alone_in_rev-vdW-DF2": {"copies_by_their_bonds": {"O to 3 Ru": 16}}, "search": "The learned potential PET-MAD began 18 scans and 40 guesses with the bonds half made, tried tops in 112 further arrangements of the spectators, and refined the lowest. DFT tried 2 of its lowest paths, and a lower one may exist. Moves between sites, of the spectators too, are taken to be faster than the step.", "known_errors": ["Against 15 barriers of small molecules on Ru, Rh, Ir and NiAl, derived from measurements (three are those of functionals that match molecular beams, one of them RPBE), the mean absolute error was 0.41 eV (46% of the mean size) in rev-vdW-DF2, 0.50 (55%) in r²SCAN+rVV10, 0.35 (39%) in optB88-vdW and 0.16 (18%) in RPBE. On average rev-vdW-DF2 put the 7 from the gas 0.56 eV (77%) too low, the 5 splittings on the surface 0.29 eV (31%) too low and the 3 recombinations 0.28 eV (22%) too high. In rev-vdW-DF2, 29 differences between them of over 0.2 eV (0.87 on average) were 58% off, and 86% had the right sign. So rev-vdW-DF2 missed our pass mark (0.2 eV and 25%, with differences under 50% off and 85% right in sign). RPBE met it. Trends between faces are barely tested. No measured case had a halogen, a precursor or a large ligand, or was on Mo or a silicide.", "In all 26 whole reactions that were checked against tabulated enthalpies (of metal halides, carbonyls and RuO₄), all four methods put the way from the gaseous precursor to the film too far uphill, by a mean 1.6 to 1.9 eV a molecule (47% to 57% of the mean size). Their spread doesn't show this error, and how it's shared among the steps is unknown.", "That check is of clean faces. Among spectators only two values were checked, water's binding among O on Ru and CO's barrier to burning among O on Rh (with 0.44 of a layer, against the measured 0.5), and the mean absolute error was 0.18 eV (20% of the mean size) in rev-vdW-DF2, 0.33 (37%) in r²SCAN+rVV10, 0.18 (21%) in optB88-vdW and 0.27 (30%) in RPBE. These are too few for a pass.", "A lower arrangement may exist. A fragment that is no step's reactant has seldom had such a start.", "Of 161 random states and tops on covered faces, a search twice as long from another seed found one lower by over 0.1 eV for 29 (18%), by 1.12 eV at most, and only a higher one for 25. It found one for 1 of the 2 that had none.", "In 14 random cases with no spin in the narrower cells, VASP's r²SCAN+rVV10 gave the saddles' heights over their two ends within 0.008 eV of this program's on average (1.0% of their mean size), and 0.04 eV at worst."], "outcome": "The top is a saddle that was converged on DFT's forces, with a negative curvature along its mode. DFT relaxations from its two sides gave the structures before and after it. Those could stop at 0.05 eV/Å, so either may be a shelf and no true minimum.", "top_above_the_reactants_eV": {"covered": {"rev-vdW-DF2": 1.09, "r²SCAN+rVV10": 1.14, "optB88-vdW": 1.14, "RPBE": 1.28, "range": "0.19 eV, 16% of their mean size (0.05 eV without RPBE)"}, "clean": {"rev-vdW-DF2": 0.62, "r²SCAN+rVV10": 0.66, "optB88-vdW": 0.66, "RPBE": 0.4}}, "top_above_the_free_molecule_eV": {"covered": {"rev-vdW-DF2": 0.03, "r²SCAN+rVV10": -0.24, "optB88-vdW": -0.07, "RPBE": 1.82, "range": "2.06 eV, 381% of their mean size (0.27 eV without RPBE)", "signs": "differ, but only by RPBE's"}, "clean": {"rev-vdW-DF2": -1.12, "r²SCAN+rVV10": -1.44, "optB88-vdW": -0.98, "RPBE": 0.59}}, "rise_of_the_top_from_the_clean_face_eV": {"rev-vdW-DF2": 1.15, "r²SCAN+rVV10": 1.19, "optB88-vdW": 0.91, "RPBE": 1.23, "range": "0.32 eV, 29% of their mean size (0.28 eV without RPBE)", "signs": "agree"}, "rates": {"about": "By transition-state theory, at kT/h over the highest in free energy of the top and the two sides, with no tunnelling, diffusion or count of equivalent paths. Where two fragments meet, a constant is per site, and is to be multiplied by both coverages. The adsorbate's atoms vibrate harmonically on a rigid slab, with imaginary modes and those under 50 cm⁻¹ raised to that, which understates the entropy of what is loosely bound. They leave out the layer's own vibrations and the entropy of its arrangements. The products apart have no energy here, so no rise to them is counted.", "°C": [200, 300, 400], "forward": {"rev-vdW-DF2_zero_point_change_to_the_top_eV": -0.17, "rev-vdW-DF2_prefactor_over_the_top_at_300_°C_per_s": "1.1e+13", "log10_rate_constant_per_s": {"rev-vdW-DF2": [3.1, 4.9, 6.2], "r²SCAN+rVV10": [2.6, 4.5, 5.8], "optB88-vdW": [2.6, 4.5, 5.8], "RPBE": [1.1, 3.2, 4.8], "range": [2.0, 1.7, 1.4], "range_without_RPBE": [0.5, 0.4, 0.4]}}, "from_the_gas": {"about": "Of an ideal gas that is trapped at every collision, and then either leaves or takes this step, on 15 sites a nm². It assumes a free way to where the path begins, which may be a ready hole in the layer, so the real chance may be orders of magnitude lower.", "collisions_per_site_and_s_at_10_Pa": [5300.0, 4800.0, 4400.0], "log10_chance_per_collision_if_the_way_in_is_free": {"rev-vdW-DF2": [-3.8, -3.8, -3.8], "r²SCAN+rVV10": [-1.0, -1.4, -1.7], "optB88-vdW": [-2.8, -2.9, -3.0], "RPBE": [-22.8, -19.5, -17.1], "range": [21.8, 18.1, 15.4], "range_without_RPBE": [2.8, 2.4, 2.1]}}}, "in_rev-vdW-DF2": {"apart": {"Ru(C6H6)(tmm)*": "C to 1 Ru", "H*": "H to 3 Ru"}, "along_the_path": {"before": {"eV_against_the_top_on_the_structures_mesh": -1.07, "parting_C6–H7_Å": 1.15, "bonded": "C to 1 Ru"}, "top": {"eV_against_the_top_on_the_structures_mesh": 0.0, "parting_C6–H7_Å": 1.61, "bonded": "C to 1 Ru; H to 1 Ru"}, "after": {"eV_against_the_top_on_the_structures_mesh": -0.3, "parting_C6–H7_Å": 2.29, "bonded": "C to 1 Ru; H to 3 Ru"}}, "at_the_top": {"bonds_to_the_slab_Å": {"C6–Ru(s)": [2.2], "H7–Ru(s)": [1.7]}, "own_bonds_Å": {"Ru1–C2": 2.19, "Ru1–C5": 2.04, "C2–C5": 1.44, "Ru1–C6": 2.19, "C5–C6": 1.46, "Ru1–C9": 2.21, "C5–C9": 1.43, "Ru1–C12": 2.28, "Ru1–C14": 2.25, "C12–C14": 1.42, "Ru1–C16": 2.23, "C14–C16": 1.42, "Ru1–C18": 2.22, "C16–C18": 1.43, "Ru1–C20": 2.28, "C18–C20": 1.41, "Ru1–C22": 2.26, "C12–C22": 1.42, "C20–C22": 1.42}, "bader_charge_e": 0.28, "bader_charges_e": {"Ru1": 0.72, "C2": -0.15, "C5": -0.04, "C6": -0.36, "C9": -0.12, "C12": -0.07, "C14": -0.06, "C16": -0.08, "C18": -0.07, "C20": -0.06, "C22": -0.08}, "work_function_eV": {"the_layer_alone": 6.42, "with_it": 4.86}, "wavenumbers_cm-1": "886i 32 40 59 69 81 125 128 187 200 278 289 315 334 361 376 395 406 416 467 527 590 603 614 720 733 740 766 774 850 855 880 901 919 927 945 959 969 981 993 995 1008 1010 1129 1133 1134 1137 1306 1315 1334 1370 1420 1429 1446 1452 1481 1492 1700 2990 3036 3041 3075 3098 3103 3114 3118 3120 3126 3128", "to_the_nearest_spectators_Å": ["H3–O(l) 2.22", "H8–O(l) 2.26", "H21–O(l) 2.58"], "structure_Å": "Ru1 0.00 0.00 3.85; C2 2.16 -0.17 3.51; H3 2.51 0.48 2.72; H4 2.76 -0.16 4.43; C5 1.40 -1.35 3.22; C6 0.43 -1.28 2.13; H7 1.43 -0.48 1.14; H8 -0.27 -2.12 2.14; C9 0.83 -1.98 4.37; H10 0.12 -2.80 4.23; H11 1.38 -1.97 5.31; C12 -0.72 2.16 3.99; H13 -0.36 3.02 3.42; C14 -0.11 1.79 5.21; H15 0.73 2.36 5.60; C16 -0.55 0.64 5.91; H17 -0.06 0.33 6.83; C18 -1.62 -0.15 5.37; H19 -1.92 -1.07 5.88; C20 -2.25 0.22 4.16; H21 -3.04 -0.39 3.72; C22 -1.76 1.36 3.46; H23 -2.20 1.62 2.50; Ru(s) 0.42 -1.11 -0.07; O(l) 3.11 2.01 1.23; O(l) -2.25 -2.62 1.16; O(l) -3.58 -0.31 1.21"}}, "notes": ["In RPBE the reactant lies above the free molecule at this structure, so barriers and rates from that state mean little there."], "doubts": ["The barrier to getting through the layer from the gas has no estimate here, and may be what limits this step."], "run_times": ["a search for a fragment's layers with the learned potential PET-MAD (137 atoms): 3,325 s on 16 vCPUs (AMD EPYC).", "anneals by molecular dynamics, and relaxations with a learned potential, and not DFT (116 atoms): 103 s on one shared H100.", "relaxations with a learned potential, and not DFT (116 atoms): 1 s on one shared H100.", "rev-vdW-DF2 relaxation of a slab in our DFT code, 4 runs (116 atoms): 72 to 121 s each on 16 vCPUs (AMD EPYC).", "rev-vdW-DF2 single point on a slab in our DFT code, with a search for lower electronic states, 3 runs (116 atoms): 77 to 1,006 s each on 16 vCPUs (AMD EPYC).", "a search for a fragment's poses with the learned potential PET-MAD (123 atoms): 1,322 s on 16 vCPUs (AMD EPYC).", "a search for a step's saddles with the learned potential PET-MAD, 2 runs (123 to 139 atoms): 3,734 to 4,908 s each on 16 vCPUs (AMD EPYC, Intel Xeon).", "a search for a fragment's poses among spectators with the learned potential PET-MAD (139 atoms): 347 s on 16 vCPUs (Intel Xeon).", "rev-vdW-DF2 search for a saddle and its ends in our DFT code, with the learned potential PET-MAD choosing the steps (139 atoms): 5,047 s on 16 vCPUs (Intel Xeon).", "r²SCAN+rVV10 single point on a slab in our DFT code, with a search for lower electronic states, 2 runs (116 to 139 atoms): 466 to 572 s each on 16 vCPUs (AMD EPYC).", "optB88-vdW single point on a slab in our DFT code, with a search for lower electronic states, 2 runs (116 to 139 atoms): 109 to 350 s each on 16 vCPUs (AMD EPYC, Intel Xeon).", "RPBE single point on a slab in our DFT code, with a search for lower electronic states, 2 runs (116 to 139 atoms): 77 to 139 s each on 16 vCPUs (AMD EPYC).", "a run of our DFT code that needed more memory (139 atoms): 939 s on 16 vCPUs (Intel Xeon).", "rev-vdW-DF2 single point on a slab in our DFT code, with a search for lower electronic states (139 atoms): 705 s on 32 vCPUs (Intel Xeon).", "rev-vdW-DF2 force constants of an adsorbate by finite differences in our DFT code, 4 runs (139 atoms): 1,864 to 6,372 s each on 16 vCPUs (AMD EPYC, Intel Xeon)."]}